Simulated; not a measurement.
{"formula": "Sr6Ga2N", "space_group": "P2_1/c", "property": "electric field gradients and quadrupole couplings", "method": {"name": "r²SCAN", "program": "dft", "known_error": "In our tests on 74 crystals, none a known magnet or with a U, 83 quadrupole couplings lay typically 10% from the measured ones, but small ones can be far off, and in four salts with nearly degenerate d orbitals Fe's Mössbauer splittings were mostly 1.6 to 3 times too large."}, "notes": ["The gradients are for atoms at rest. Vzz is the tensor's principal value of largest size. A coupling is the size of eQVzz/h, for the isotope's tabulated quadrupole moment Q (Stone, IAEA, INDC(NDS)-0833, 2021). A site's number counts its element's sites in the structure's order.", "The gradients are those of the magnetic state, whose order, uneven filling of the orbitals or slight distortion can give a site a gradient or an asymmetry that the structure's symmetry forbids. Where it makes a site's atoms differ, the largest is given. An NQR line leaves out the hyperfine field of that order, which would split it."], "caution": "Some of these results are doubtful; see the notes after them.", "values": {"sites": {"Sr1": {"Vzz_1e21_V_per_m2": -6.82, "asymmetry": 0.41, "isotope": "87Sr", "quadrupole_coupling_size_MHz": 50.3, "highest_NQR_line_MHz": 8.27}, "Sr2": {"Vzz_1e21_V_per_m2": -7.49, "asymmetry": 0.82, "isotope": "87Sr", "quadrupole_coupling_size_MHz": 55.2, "highest_NQR_line_MHz": 8.68}, "Sr3": {"Vzz_1e21_V_per_m2": -5.43, "asymmetry": 0.69, "isotope": "87Sr", "quadrupole_coupling_size_MHz": 40.1, "highest_NQR_line_MHz": 6.41}, "Ga": {"Vzz_1e21_V_per_m2": -8.14, "asymmetry": 0.16, "Vzz_axis": "at 86° to its shortest bond (to Sr)", "isotope": "69Ga", "quadrupole_coupling_size_MHz": 33.6, "highest_NQR_line_MHz": 16.9}, "N": {"Vzz_1e21_V_per_m2": -0.47, "asymmetry": 0.9, "isotope": "14N", "quadrupole_coupling_size_MHz": 0.233, "highest_NQR_line_MHz": 0.227}}}, "structure": {"cell": {"a": 7.263, "b": 7.701, "c": 13.111, "beta": 123.34}, "sites": [["Sr", "4e", 0.1439, 0.0205, 0.231], ["Sr", "4e", 0.219, 0.7135, 0.0413], ["Sr", "4e", 0.3325, 0.1816, 0.0423], ["Ga", "4e", 0.2719, 0.0662, 0.7478], ["N", "2a", 0, 0, 0]], "relaxed_in": "r²SCAN", "starting_structure": "a calculated one from the Alexandria database"}, "ground_state": {"method": "r²SCAN", "program": "dft", "energy_above_hull_meV_per_atom": 14, "magnetic_order": "antiferromagnetic", "kind_of_order_is_decided_in_this_method": false}, "notes_on_the_results": {"notes": ["By Löwdin's projections, Ga's p orbital along the axis of Vzz holds 0.99 electrons, and the two across it 0.76 each on average. These counts move charge from anions to cations, so they compare only between sites with like neighbours, and to about 0.03 electron. In our tests such counts followed large changes of a gradient, but not always those of about 10%.", "At Sr1, Sr2, Sr3 and N, a coarser mesh of k-points may change the gradient by up to a quarter, or by 0.04 × 10²¹ V/m² where it is small.", "Where the asymmetry is near 1, Vzz's sign and axis say little.", "The remaining notes are on the crystal's structure and ground state.", "The magnetic order is undecided, since the lowest states are too close to rank with confidence. DFT often gives a metal weak moments that the real one lacks, so this one's may not be real."]}, "run_times": {"this_property": ["r²SCAN single point with electric field gradients, 2 runs (36 atoms, spin-polarised): 2.0 min (48 k-points) and 3.9 min (96 k-points) on 16 vCPUs.", "r²SCAN single point (36 atoms, 80 k-points, spin-polarised): 3.4 min on 16 vCPUs (AMD EPYC).", "Together these used 2.5 vCPU-hours."]}}